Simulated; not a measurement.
{"formula": "Ta2MnNi9", "space_group": "P4/mmm", "property": "altermagnetism and spin splitting", "method": {"name": "r²SCAN", "program": "dft", "known_error": "Its classing of a given order agreed with a second analysis for all 137 antiferromagnets in our tests, so it is as sure as the calculated order and structure."}, "notes": ["These values belong to the calculated collinear order, which may well not be the real one, and another order would have others.", "The values leave out spin–orbit coupling.", "The remaining notes are on the crystal's structure and ground state.", "r²SCAN can give a metal moments that are too large, or that the real one lacks, and can choose the wrong order."], "caution": "The crystal's structure or ground state is in some doubt; see the notes after the results.", "structure": {"cell": {"a": 3.62, "c": 10.792}, "sites": [["Ta", "2g", 0, 0, 0.3259], ["Mn", "1a", 0, 0, 0], ["Ni", "1c", 0.5, 0.5, 0], ["Ni", "2e", 0, 0.5, 0.5], ["Ni", "2h", 0.5, 0.5, 0.3353], ["Ni", "4i", 0, 0.5, 0.166]], "relaxed_in": "r²SCAN", "starting_structure": "a calculated one from the Alexandria database"}, "values": {"is_altermagnet": false, "largest_spin_moment_within_a_sphere_μB": 3.87}, "ground_state": {"method": "r²SCAN", "program": "dft", "energy_above_hull_meV_per_atom": 26, "magnetic_order": "antiferromagnetic", "kind_of_order_is_decided_in_this_method": false}, "notes_on_the_results": {"notes": ["In the calculated order, spins are parallel out to 10.24 Å, and opposed in all of the Mn–Mn pairs at 10.79 Å and in none at 10.86 Å. The real crystal's pattern can be another.", "It isn't an altermagnet, since a translation takes one spin's atoms to the other's, which makes the two spins' bands the same at every k-point. None of the orders that were searched is one.", "The remaining notes are on the crystal's structure and ground state.", "The magnetic order is undecided, since the lowest states are too close to rank with confidence."]}}